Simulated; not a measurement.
{"material": "amorphous SiO₂/largely crystalline HfO₂ with an oxide layer of 75% Sc and 25% Mg", "family": "dipole layers between amorphous silica and largely crystalline hafnia", "design": {"dopant": "Mg", "codopant": "Sc", "share": 75}, "added_cations_1e14_per_cm2": {"Mg": 1.81, "Sc": 5.44}, "method": "Learned potentials made this structure. NEP89 quenched the two films, and PET-MAD relaxed them, and then, with every mass set to 25 u, melted the middle of the stack at 5000 K, held it at 3200 K for 4.5 ps, cooled it to 1400 K in 9 ps and then to 100 K, and relaxed it. r²SCAN at 500 eV (PAW, Γ point, dipole correction) then relaxed it for up to 12 steps, towards 0.12 eV/Å. Atoms tagged 0 stayed where the potentials put them, and those tagged 2 moved as one body. The undoped stacks' and crystalline oxides' values were calculated beforehand in the DFT code, with the same PAW files. A threshold shift is the vacuum step of a blank, which is the same stack with a layer of HfO₂, less this stack's.", "check_against_measurements": "This method missed its check: for six elements, differences between mean shifts were 0.32 V off, where 0.25 was allowed and predicting no change gives 0.44. That supports a large change's direction, and not its size. The other quantities are unchecked. Measured with Sc alone, in other stacks: −0.05 V for a whole film of its oxide, with fixed charge taken out (Adachi et al., ECS Transactions 11(4), 157, 2007).", "limits": "There is no silicon channel, gate metal or fixed charge, and the layer was put at the interface by hand. The potentials have no explicit long-range electrostatics. PET-MAD's energies favour large dipoles more than r²SCAN's do, so it probably exaggerates differences between layers. The slab's free faces can set its gap. The melt's height is fixed by an assumed volume for each oxide, which the added thickness mostly repeats.", "note": "This is one small glass. Its step scatters from glass to glass by 0.6 to 1.2 V, depending on the layer, so only the mean of many is a prediction. A state's shares are as the DFT code divides it among the atoms, and another division would give other shares.", "zero_of_the_shifts": "The blank only adds HfO₂ to HfO₂, which should shift nothing, yet its vacuum step lies 0.26 ± 0.05 V from that of the stack with no layer, for an unknown cause. So the zero of these shifts is unsure by about that much, and those from the blank were mostly more negative than the measured ones. This layer's mean shift is negative from the blank and positive from the stack with no layer, so the calculation doesn't show which way it moves a threshold.", "threshold_shift_of_all_cells_V": {"mean": -0.183, "standard_error": 0.07, "cells": 128, "mean_from_the_stack_with_no_layer": 0.082}, "r2SCAN": {"vacuum_step_hafnia_less_silica_eV": 0.182, "slab_gap_eV": 2.716, "highest_filled_state_shares": {"Si": 0.0, "O": 0.93, "Hf": 0.02, "Sc": 0.03, "Mg": 0.01}, "lowest_empty_state_shares": {"Si": 0.47, "O": 0.53, "Hf": 0.0, "Sc": 0.0, "Mg": 0.0}, "threshold_shift_V": -2.115, "largest_force_left_eV_per_angstrom": 0.062, "dopants": {"Mg": {"effective_coordination_number": 4.66, "oxygen_bond_angstrom": 2.042, "share_of_its_oxygens_on_Si": 0.5, "share_of_its_oxygens_on_Hf": 0.38}, "Sc": {"effective_coordination_number": 5.0, "oxygen_bond_angstrom": 2.077, "share_of_its_oxygens_on_Si": 0.29, "share_of_its_oxygens_on_Hf": 0.71}}, "Si_O_Si_bridges": 42, "oxygens_on_one_Si": 11, "O_O_bonds": 0}, "structure_from_the_learned_potentials": {"cell_angstrom": [10.5, 10.5, 28.0], "elements": "Si O O O O Si Si O O O Si O Si O O Si Si O Si Si O O O O O O O Si O O Si O O O O O O O Si O Si Si O O Si O Si O O O O Si O O O O Si O O O Si O O Si O O Si O O Si Si Si O Hf Hf O O O O O O O O Hf O Hf O O O O O Hf O Hf O Hf O O O O O Hf Hf O O Hf Hf O O O O O Hf Hf O O O O Hf Hf O O O O Hf Hf O O O O Hf Hf O O Hf Hf O Hf Hf O O O Hf O O Sc O Sc Mg O Mg O Sc O O O O O Sc O Sc O Sc", "tags": "0000010110110111001010101011001011000011011001010110110111100001101001002212221211111122212121211221211122121112221111221221121112222221122122111111111111111111111", "positions_angstrom": [[2.89, 8.423, 5.626], [7.888, 6.806, 5.974], [8.286, 2.009, 6.952], [9.665, 8.575, 5.478], [4.387, 8.602, 5.05], [4.737, 2.127, 18.24], [6.776, 9.222, 8.507], [4.014, 3.177, 9.737], [3.239, 4.774, 13.338], [8.072, 8.752, 7.643], [0.737, 9.791, 12.307], [0.783, 5.709, 12.597], [1.938, 3.24, 6.693], [7.21, 10.461, 9.463], [8.788, 6.236, 12.781], [8.887, 5.661, 9.75], [1.843, 8.073, 8.167], [3.144, 2.26, 6.213], [10.184, 6.759, 12.11], [1.388, 6.0, 6.168], [6.236, 2.176, 10.313], [4.971, 0.527, 5.461], [0.04, 8.292, 12.366], [1.742, 9.541, 5.268], [9.008, 3.352, 12.949], [8.966, 5.626, 8.162], [9.921, 6.647, 10.432], [8.168, 4.641, 12.562], [0.643, 9.047, 7.626], [0.4, 2.81, 6.389], [10.447, 1.4, 10.079], [2.182, 4.626, 5.93], [5.532, 6.301, 11.502], [8.119, 4.743, 10.765], [7.006, 9.18, 5.216], [5.868, 2.868, 5.905], [1.496, 6.551, 7.699], [10.315, 5.756, 5.87], [2.99, 8.33, 11.123], [6.431, 7.933, 9.472], [8.16, 8.385, 6.049], [7.469, 1.166, 10.559], [7.212, 0.79, 12.094], [10.125, 0.452, 5.998], [8.85, 5.644, 6.539], [1.298, 2.283, 10.4], [0.329, 9.528, 6.088], [2.248, 8.178, 9.695], [4.987, 1.571, 7.964], [8.918, 1.896, 10.4], [2.888, 6.955, 11.921], [9.874, 1.693, 6.97], [0.076, 0.089, 11.04], [4.56, 8.81, 11.089], [2.157, 7.042, 5.19], [6.852, 8.567, 12.026], [5.889, 7.739, 11.018], [2.225, 4.678, 10.753], [8.927, 7.858, 15.338], [5.635, 9.435, 7.38], [4.702, 1.822, 6.372], [6.578, 3.609, 8.266], [3.113, 8.473, 7.243], [2.35, 5.436, 12.194], [6.822, 4.67, 13.404], [1.97, 3.516, 8.278], [2.395, 3.382, 9.821], [10.328, 1.296, 8.455], [8.047, 4.34, 6.075], [5.412, 2.703, 9.062], [7.188, 3.207, 6.797], [5.518, 9.542, 5.767], [3.472, 2.131, 21.122], [10.471, 0.66, 22.515], [8.625, 7.303, 17.325], [6.967, 2.13, 21.126], [5.216, 4.618, 22.892], [5.222, 7.059, 22.943], [5.166, 8.795, 19.288], [5.223, 9.867, 22.888], [0.451, 1.028, 17.888], [6.364, 9.816, 14.392], [8.658, 8.624, 19.275], [3.701, 9.979, 18.692], [3.951, 10.142, 16.656], [10.444, 4.919, 18.797], [10.468, 4.658, 20.935], [10.466, 7.382, 21.13], [10.477, 9.909, 20.931], [10.118, 8.878, 17.292], [1.724, 9.864, 22.886], [2.645, 0.156, 15.094], [3.469, 4.659, 20.936], [3.377, 5.28, 18.736], [10.469, 2.133, 21.129], [7.087, 4.7, 18.68], [8.648, 0.672, 19.05], [3.47, 7.379, 21.132], [8.717, 4.618, 22.89], [2.291, 2.048, 15.599], [6.974, 7.378, 21.123], [1.517, 7.632, 17.357], [7.544, 8.263, 13.979], [1.799, 9.052, 18.966], [1.724, 1.806, 22.938], [3.472, 0.66, 22.513], [1.645, 2.606, 17.48], [8.716, 7.062, 22.95], [1.638, 6.259, 19.066], [7.355, 3.263, 17.262], [8.795, 3.444, 19.319], [3.476, 9.904, 20.931], [6.97, 5.912, 22.519], [8.718, 3.248, 21.417], [6.824, 2.094, 14.685], [3.399, 6.972, 17.253], [5.422, 0.768, 18.854], [0.024, 6.3, 17.153], [6.969, 0.662, 22.517], [8.719, 8.498, 21.414], [2.862, 4.239, 17.128], [1.717, 4.614, 22.891], [8.724, 9.871, 22.882], [5.135, 3.375, 19.201], [8.859, 1.959, 17.48], [1.719, 8.495, 21.414], [7.31, 5.723, 16.727], [7.28, 0.45, 17.023], [1.648, 3.627, 19.305], [5.217, 1.811, 22.945], [5.219, 3.25, 21.417], [5.223, 8.496, 21.416], [1.713, 7.057, 22.944], [6.97, 9.908, 20.934], [10.465, 5.91, 22.52], [6.983, 9.82, 18.699], [10.36, 3.53, 17.269], [1.72, 3.248, 21.415], [3.467, 5.91, 22.522], [5.941, 7.243, 14.579], [8.718, 1.811, 22.944], [6.971, 4.656, 20.935], [10.279, 10.005, 18.917], [8.653, 5.97, 18.934], [8.86, 9.93, 13.737], [6.631, 3.968, 15.479], [4.951, 2.392, 16.661], [8.473, 1.472, 13.826], [3.419, 3.819, 15.27], [5.345, 5.802, 18.517], [5.16, 5.746, 13.44], [4.981, 4.97, 15.408], [5.458, 6.763, 16.564], [3.189, 1.542, 18.461], [4.136, 0.474, 13.881], [0.921, 0.017, 13.735], [6.838, 8.281, 17.324], [1.609, 8.994, 15.752], [10.052, 9.716, 15.307], [9.453, 1.207, 15.643], [5.793, 0.705, 15.753], [2.291, 9.54, 11.888], [5.566, 10.261, 12.7]]}, "structure_after_r2SCAN": {"cell_angstrom": [10.5, 10.5, 28.0], "elements": "Si O O O O Si Si O O O Si O Si O O Si Si O Si Si O O O O O O O Si O O Si O O O O O O O Si O Si Si O O Si O Si O O O O Si O O O O Si O O O Si O O Si O O Si O O Si Si Si O Hf Hf O O O O O O O O Hf O Hf O O O O O Hf O Hf O Hf O O O O O Hf Hf O O Hf Hf O O O O O Hf Hf O O O O Hf Hf O O O O Hf Hf O O O O Hf Hf O O Hf Hf O Hf Hf O O O Hf O O Sc O Sc Mg O Mg O Sc O O O O O Sc O Sc O Sc", "tags": "0000010110110111001010101011001011000011011001010110110111100001101001002212221211111122212121211221211122121112221111221221121112222221122122111111111111111111111", "positions_angstrom": [[2.89, 8.423, 5.626], [7.888, 6.806, 5.974], [8.286, 2.009, 6.952], [9.665, 8.575, 5.478], [4.387, 8.602, 5.05], [4.656, 2.286, 17.996], [6.776, 9.222, 8.507], [4.004, 3.187, 9.729], [3.277, 4.748, 13.224], [8.072, 8.752, 7.643], [0.7, 9.837, 12.245], [0.807, 5.712, 12.598], [1.938, 3.24, 6.693], [7.213, 10.484, 9.42], [8.805, 6.289, 12.714], [8.927, 5.689, 9.74], [1.843, 8.073, 8.167], [3.144, 2.26, 6.213], [10.228, 6.773, 12.095], [1.388, 6.0, 6.168], [6.218, 2.176, 10.298], [4.971, 0.527, 5.461], [0.099, 8.301, 12.322], [1.742, 9.541, 5.268], [9.026, 3.426, 12.85], [8.966, 5.626, 8.162], [10.005, 6.625, 10.411], [8.172, 4.706, 12.49], [0.643, 9.047, 7.626], [0.4, 2.81, 6.389], [10.441, 1.434, 10.066], [2.182, 4.626, 5.93], [5.471, 6.314, 11.39], [8.089, 4.809, 10.722], [7.006, 9.18, 5.216], [5.868, 2.868, 5.905], [1.496, 6.551, 7.699], [10.315, 5.756, 5.87], [2.97, 8.359, 11.11], [6.406, 7.922, 9.409], [8.16, 8.385, 6.049], [7.48, 1.193, 10.508], [7.236, 0.804, 12.024], [10.125, 0.452, 5.998], [8.85, 5.644, 6.539], [1.28, 2.33, 10.401], [0.329, 9.528, 6.088], [2.216, 8.16, 9.694], [4.987, 1.571, 7.964], [8.915, 1.95, 10.354], [2.888, 6.998, 11.934], [9.874, 1.693, 6.97], [0.06, 0.081, 10.94], [4.532, 8.837, 11.008], [2.157, 7.042, 5.19], [6.845, 8.598, 11.895], [5.85, 7.752, 10.945], [2.218, 4.75, 10.686], [8.931, 7.954, 15.169], [5.635, 9.435, 7.38], [4.702, 1.822, 6.372], [6.578, 3.609, 8.266], [3.113, 8.473, 7.243], [2.36, 5.462, 12.153], [6.812, 4.764, 13.288], [1.97, 3.516, 8.278], [2.388, 3.414, 9.822], [10.328, 1.296, 8.455], [8.047, 4.34, 6.075], [5.403, 2.716, 9.057], [7.188, 3.207, 6.797], [5.518, 9.542, 5.767], [3.4, 2.293, 20.885], [10.399, 0.822, 22.278], [8.577, 7.442, 17.158], [6.895, 2.292, 20.889], [5.144, 4.78, 22.654], [5.15, 7.221, 22.705], [5.102, 8.964, 19.047], [5.151, 10.029, 22.651], [0.388, 1.18, 17.695], [6.412, 9.948, 14.235], [8.59, 8.775, 19.035], [3.632, 10.146, 18.49], [3.942, 10.276, 16.448], [10.382, 5.06, 18.572], [10.396, 4.82, 20.697], [10.394, 7.544, 20.892], [10.404, 10.071, 20.693], [10.095, 8.99, 17.096], [1.652, 10.026, 22.648], [2.646, 0.268, 14.915], [3.397, 4.821, 20.699], [3.328, 5.412, 18.516], [10.397, 2.295, 20.891], [7.026, 4.857, 18.48], [8.59, 0.816, 18.854], [3.397, 7.541, 20.895], [8.645, 4.78, 22.653], [2.254, 2.14, 15.404], [6.902, 7.54, 20.886], [1.471, 7.744, 17.169], [7.545, 8.359, 13.845], [1.746, 9.196, 18.746], [1.651, 1.968, 22.701], [3.4, 0.822, 22.276], [1.556, 2.756, 17.245], [8.643, 7.224, 22.712], [1.588, 6.396, 18.852], [7.259, 3.376, 17.103], [8.749, 3.588, 19.085], [3.403, 10.066, 20.694], [6.898, 6.074, 22.282], [8.646, 3.41, 21.18], [6.811, 2.227, 14.512], [3.353, 7.098, 17.036], [5.362, 0.944, 18.612], [-0.039, 6.428, 16.954], [6.896, 0.824, 22.28], [8.647, 8.66, 21.177], [2.801, 4.373, 16.91], [1.645, 4.776, 22.653], [8.651, 10.033, 22.645], [5.022, 3.544, 18.953], [8.793, 2.102, 17.309], [1.647, 8.657, 21.177], [7.273, 5.857, 16.541], [7.237, 0.595, 16.819], [1.57, 3.764, 19.064], [5.145, 1.973, 22.707], [5.146, 3.412, 21.18], [5.15, 8.658, 21.178], [1.641, 7.219, 22.707], [6.898, 10.07, 20.696], [10.393, 6.072, 22.283], [6.916, 9.972, 18.478], [10.281, 3.677, 17.025], [1.648, 3.41, 21.177], [3.394, 6.072, 22.284], [5.902, 7.374, 14.374], [8.645, 1.973, 22.707], [6.898, 4.818, 20.698], [10.222, 10.148, 18.696], [8.596, 6.118, 18.752], [8.93, 9.984, 13.517], [6.612, 4.103, 15.326], [4.868, 2.546, 16.408], [8.468, 1.549, 13.698], [3.483, 3.844, 15.142], [5.298, 5.97, 18.316], [5.143, 5.821, 13.327], [4.964, 5.109, 15.262], [5.411, 6.916, 16.38], [3.116, 1.692, 18.213], [4.143, 0.58, 13.701], [0.909, 0.164, 13.603], [6.79, 8.431, 17.084], [1.595, 9.108, 15.562], [10.061, 9.815, 15.15], [9.416, 1.287, 15.475], [5.761, 0.846, 15.553], [2.272, 9.588, 11.835], [5.552, 10.312, 12.561]]}, "run_times": ["melt and quench of 2 cells with the learned potential PET-MAD, 64 runs (163 atoms): 2,967 to 6,470 s each on 4 vCPUs (AMD EPYC, Intel Xeon).", "r²SCAN relaxation, 128 runs (163 atoms): 99 to 826 s each on 16 vCPUs (AMD EPYC, Intel Xeon).", "HSE06 single point, 4 runs (163 atoms): 669 to 952 s each on 16 vCPUs (Intel Xeon)."]}